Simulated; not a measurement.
{"formula": "Rb2S3", "space_group": "Cmc2_1", "property": "Seebeck coefficient against doping and temperature", "of": {"carriers": "holes"}, "method": {"name": "Boltzmann equation at a constant relaxation time, on r²SCAN's bands with spin–orbit coupling and without rVV10", "program": "The DFT code and BoltzTraP2 26.3.1", "known_error": "In our only tests with gaps over 1 eV in r²SCAN, on three oxides and TiCoSb, whose gaps reach 2.2 eV, it fell short of all 14 measured coefficients, typically by a third."}, "notes": ["BoltzTraP2 interpolated the bands from 222 k-points that symmetry leaves distinct, and misses further points near the edges by about 1 meV.", "Each mass is that of one parabolic band with as many holes and the same conductivity or Seebeck coefficient.", "The values without an axis are for grains of all orientations side by side.", "While one sign of carrier conducts, the coefficient depends on how the relaxation time changes with energy, and not on its length. The second set of values has scattering in proportion to the density of states, which in doped crystals missed measurements by more, nearly always falling short, and sometimes had the wrong sign.", "The highest power factor is sought among the dopings of 10¹⁷ to 10²¹ per cm³ that give the coefficient the carriers' own sign, and leave the Fermi level within 0.5 eV of the gap.", "Doping only moves the Fermi level in the static crystal's bands, which is crude at 10²¹ per cm³. Phonon drag and polarons are left out, and whether the crystal can be so doped or so heated isn't calculated.", "The remaining notes are on the crystal's structure and ground state.", "The gap in r²SCAN+rVV10 is typically 20 to 30% too narrow, by our tests."], "caution": "Some of these results are doubtful; see the notes after them.", "values": {"net_doping_per_cm3": [1e+18, 1e+19, 1e+20, 1e+21], "seebeck_coefficient_microvolt_per_K": {"300 K": [697, 498, 301, 110], "600 K": [753, 554, 356, 157], "900 K": [770, 581, 382, 181]}, "seebeck_coefficient_with_scattering_by_density_of_states_microvolt_per_K": {"300 K": [648, 450, 255, 78], "600 K": [723, 524, 326, 130], "900 K": [656, 561, 363, 164]}, "seebeck_coefficient_by_axis_microvolt_per_K": {"a": {"300 K": [683, 485, 287, 91], "600 K": [738, 540, 342, 142], "900 K": [751, 571, 372, 172]}, "b": {"300 K": [704, 506, 309, 119], "600 K": [758, 560, 361, 161], "900 K": [779, 583, 385, 183]}, "c": {"300 K": [705, 507, 310, 120], "600 K": [761, 562, 364, 164], "900 K": [779, 586, 387, 186]}}, "conductivity_over_relaxation_time_1e18_per_ohm_m_s": {"300 K": [0.006, 0.06, 0.59, 4.7], "600 K": [0.0036, 0.036, 0.35, 3.0], "900 K": [0.0024, 0.024, 0.23, 2.1]}, "conductivity_over_relaxation_time_by_axis_1e18_per_ohm_m_s": {"a": {"300 K": [0.0068, 0.068, 0.66, 4.9], "600 K": [0.0036, 0.036, 0.35, 2.8], "900 K": [0.0023, 0.022, 0.22, 1.9]}, "b": {"300 K": [0.0024, 0.024, 0.23, 2.0], "600 K": [0.0015, 0.015, 0.15, 1.3], "900 K": [0.001, 0.01, 0.1, 0.89]}, "c": {"300 K": [0.0088, 0.088, 0.87, 7.4], "600 K": [0.0057, 0.056, 0.56, 4.9], "900 K": [0.0039, 0.039, 0.38, 3.4]}}, "undoped_seebeck_coefficient_microvolt_per_K": {"900 K": -860}, "undoped_seebeck_coefficient_with_scattering_by_density_of_states_microvolt_per_K": {"900 K": -918}, "undoped_seebeck_coefficient_by_axis_microvolt_per_K": {"a": {"900 K": -924}, "b": {"900 K": -591}, "c": {"900 K": -775}}, "undoped_conductivity_over_relaxation_time_1e18_per_ohm_m_s": {"900 K": 0.00068}, "undoped_conductivity_over_relaxation_time_by_axis_1e18_per_ohm_m_s": {"a": {"900 K": 0.0013}, "b": {"900 K": 0.0001}, "c": {"900 K": 0.00066}}, "undoped_carriers_of_each_sign_per_cm3": {"900 K": 1.7e+16}, "fermi_level_below_the_valence_band_top_eV": {"300 K": [-0.15, -0.09, -0.03, 0.05], "600 K": [-0.37, -0.25, -0.13, 0.01], "900 K": [-0.6, -0.42, -0.24, -0.05]}, "conductivity_mass_in_electron_masses": {"300 K": [4.7, 4.7, 4.8, 5.9], "600 K": [7.9, 7.9, 8.0, 9.4], "900 K": [12, 12, 12, 14]}, "seebeck_mass_in_electron_masses": {"300 K": [4.8, 4.8, 4.8, 4.0], "600 K": [3.7, 3.7, 3.7, 3.3], "900 K": [3.0, 3.0, 3.0, 2.7]}, "highest_power_factor_over_relaxation_time_1e10_W_per_m_K2_s": {"300 K": 7.4, "600 K": 7.8, "900 K": 6.9}, "doping_at_that_power_factor_per_cm3": {"300 K": 4e+20, "600 K": 7e+20, "900 K": 8e+20}, "seebeck_coefficient_at_that_power_factor_microvolt_per_K": {"300 K": 185, "600 K": 194, "900 K": 202}, "gap_of_these_bands_eV": 1.61}, "structure": {"cell": {"a": 7.449, "b": 10.387, "c": 7.616}, "sites": [["Rb", "4a", 0, 0.0733, 0], ["Rb", "4a", 0, 0.3957, 0.2258], ["S", "4a", 0, 0.2949, 0.6869], ["S", "8b", 0.2248, 0.3383, 0.8406]], "relaxed_in": "r²SCAN+rVV10", "starting_structure": "a measured one from the Crystallography Open Database"}, "ground_state": {"method": "r²SCAN+rVV10", "program": "dft", "energy_above_hull_meV_per_atom": 0, "magnetic_order": "none"}, "notes_on_the_results": {"notes": ["The bands have a gap of 1.61 eV, against a gap of 1.61 eV without spin–orbit coupling.", "Within 0.3 eV of their top, the valence bands have maxima at a point near k = (0.65, 0.02, 0) (2 valleys) and at the zone-boundary point k = (0, 0, 0.5) (one valley, 0.16 eV lower). Here k is in the reciprocal axes of the conventional cell. Valleys with a barrier of under 15 meV between them count as one.", "At 900 K and light doping, the undoped crystal's own electrons and holes shrink the second set's values, which then hang on the gap.", "The undoped values hang on the gap, and the coefficient above all on the assumption that electrons and holes have the same relaxation time. At 900 K they hold only for a perfect crystal, since a real one's defects can outnumber so few carriers. At 900 K the coefficient can be tens of μV/K off, since the sums count no state over 18 kT from the Fermi level. At 300 and 600 K the gap is too wide for the sums to give them.", "The remaining notes are on the crystal's structure and ground state.", "Learned potentials relaxed some other structures of this formula and put them higher, and DFT didn't calculate them, so one may still be lower."]}, "run_times": {"this_property": ["r²SCAN single point, 2 runs (10 atoms): 7 s (36 k-points) and 15 s (128 k-points) on 4 vCPUs (Intel Xeon 6975P-C).", "r²SCAN single point with band energies, 3 runs (10 atoms, 36 k-points): from 6 s (bands at 7 k-points) to 18 s (bands at 11 k-points) on 4 vCPUs, summing to 35 s.", "r²SCAN+SOC single point with band energies, 3 runs (10 atoms, 36 k-points): from 48 s (bands at 32 k-points) to 3.4 min (bands at 131 k-points) on 4 vCPUs (Intel Xeon), summing to 5.6 min.", "BoltzTraP2, band interpolation and Boltzmann transport (10 atoms, 12 bands, 222 irreducible k-points): 5 s on 4 vCPUs (Intel Xeon).", "BoltzTraP2, band interpolation and search for valleys (10 atoms, 12 bands, 222 irreducible k-points): 2 s on 4 vCPUs (AMD EPYC).", "Together these used 27 vCPU-minutes."]}}